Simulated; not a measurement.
{"formula": "ScRh3", "space_group": "Pm-3m", "property": "relaxed structure and ground state", "method": {"name": "RPBE", "program": "dft", "in_general": "The crystal is relaxed with density functional theory in a plane-wave PAW code, using RPBE, a GGA functional, with spin. DFT starts from a learned potential's guess (PET-MAD or PET-OMat) where that lies near the starting structure, and from the starting structure too where the guess goes far. A few collinear magnetic orders are tried wherever a moment survives, and the relaxation keeps the starting symmetry unless such an order lowers it. All this is at 0 K, for perfectly ordered crystals, without zero-point energy, spin–orbit coupling, a Hubbard U or long-range dispersion forces."}, "values": {"volume_Å3_per_atom": 15.47, "density_g_per_cm3": 9.49, "formation_energy_eV_per_atom": -0.587, "band_gap_eV": 0.0, "magnetic_order": "none"}, "structure": {"cell": {"a": 3.956}, "sites": [["Sc", "1a", 0, 0, 0], ["Rh", "3c", 0, 0.5, 0.5]], "relaxed_in": "RPBE", "starting_structure": "a measured one from the Crystallography Open Database", "before_relaxation": {"space_group": "Pm-3m", "cell": {"a": 3.9}, "sites": [["Sc", "1a", 0, 0, 0], ["Rh", "3c", 0, 0.5, 0.5]]}}, "measured": ["Measured at an unlisted temperature: a = 3.900 Å (Dwight et al., Acta Crystallographica 14, 75, 1961; COD 2310176). The relaxed volume is 4.4% larger."], "notes_on_the_results": {"notes": ["Relaxed ScRh₃: space group Pm-3m, 4 atoms in the primitive cell, 15.47 Å³ per atom, 9.49 g/cm³", "Neighbours: Sc has 12 Rh at 2.80 Å [cuboctahedron]. Rh has 4 Sc at 2.80 Å and 8 Rh at 2.80 Å [cuboctahedron]. The shortest Sc–Sc distance is 3.96 Å.", "Formation energy: −0.587 eV per atom, from hcp Sc (space group P6_3/mmc, ferromagnetic in RPBE, unlike the real metal) and fcc Rh (space group Fm-3m).", "Magnetism: no moments. No lower state came from starting with parallel or opposed spins.", "Band gap (RPBE): none, so it is a metal. The density of states at the Fermi level, averaged over about 0.1 eV, is 1.02 per eV per atom."]}, "run_times": {"this_calculation": ["RPBE single point, 16 runs: from 5 s (4 atoms, 686 k-points, light settings) to 41 s (8 atoms, 432 k-points, spin-polarised, light settings) on 4 vCPUs (Intel Xeon), summing to 3.3 min.", "RPBE relaxation, 2 runs (4 atoms): 9 s (686 k-points, 5 steps) and 13 s (3,456 k-points, 4 steps) on 4 vCPUs (Intel Xeon).", "RPBE single point with band energies (4 atoms, 686 k-points, bands at 140 k-points): 8 s on 4 vCPUs (Intel Xeon).", "Together these used 15 vCPU-minutes."]}}